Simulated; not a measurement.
{"formula": "SrNi2P4", "space_group": "Fddd", "property": "phonon spectrum", "method": {"name": "harmonic phonons by finite displacements in r²SCAN", "program": "The DFT code for the forces and phonopy 4.13 for the interpolation, with our own scripts for the force constants and sums", "known_error": "In our tests on crystals that r²SCAN makes metals without moments, the entropy at 298 K was typically 2% from the measured one and at worst 13% too low (13 crystals), the highest optical frequency at Γ, without any longitudinal shift, typically 4% and at worst 14% (14), and the zone's boundary wasn't tested."}, "notes": ["The force constants are from frozen waves at 5 distinct wavevectors, on a superlattice that is at least 10 Å across.", "The electrons are smeared by 0.15 eV, which weakens any anomaly that comes from the Fermi surface.", "The sums over the modes are given whether or not the crystal survives to each temperature, and leave out anharmonicity, thermal expansion and the electrons' part.", "The k-points can move a metal's low modes far: in our tests a denser mesh raised one by half in one metal, and made a large imaginary one real in another.", "An instability that the Fermi surface causes between the calculated wavevectors could be missed, as could a weak one to a uniform strain.", "The Debye temperature is that of a Debye spectrum with the same mean frequency, and can lie far from the usual one, which rests on the sound waves.", "The dispersion's lines are in the reciprocal axes of the conventional cell, and run from Γ up to the wave that doubles the primitive cell. A point with * is interpolated, which is least sure for the lowest branches, and can make a real mode imaginary.", "Wavevectors q are in the reciprocal axes of the conventional cell. After ≡ comes the shortest equivalent one."], "values": {"has_imaginary_modes": false, "highest_frequency_cm-1": 447, "optical_frequencies_at_gamma_cm-1": [79, 90, 99, 99, 100, 133, 142, 148, 160, 160, 165, 168, 174, 178, 178, 202, 222, 244, 281, 288, 295, 299, 301, 311, 312, 315, 320, 327, 327, 336, 351, 365, 374, 397, 409, 411, 415, 423, 447], "frequencies_at_zone_boundary_cm-1": {"q = (0, 0, 1)": [55, 55, 67, 67, 75, 75, 119, 119, 132, 132, 148, 148, 161, 161, 174, 174, 177, 177, 191, 191, 275, 275, 291, 291, 303, 303, 306, 306, 322, 322, 325, 325, 343, 343, 369, 369, 402, 402, 411, 411, 437, 437], "q = (0, 1, 0)": [60, 60, 96, 96, 105, 105, 123, 123, 126, 126, 148, 148, 150, 150, 168, 168, 179, 179, 208, 208, 259, 259, 266, 266, 301, 301, 303, 303, 316, 316, 318, 318, 340, 340, 373, 373, 391, 391, 416, 416, 431, 431], "q = (1, 0, 0) ≡ (0, 1, 1)": [62, 62, 95, 95, 112, 112, 115, 115, 130, 130, 146, 146, 152, 152, 165, 165, 182, 182, 211, 211, 256, 256, 267, 267, 300, 300, 307, 307, 314, 314, 317, 317, 340, 340, 372, 372, 392, 392, 417, 417, 428, 428], "q = (1/2, 1/2, 1/2)": [66, 68, 98, 100, 110, 118, 119, 126, 129, 137, 140, 144, 149, 170, 170, 174, 179, 187, 215, 218, 228, 234, 288, 288, 291, 294, 308, 313, 315, 318, 328, 330, 334, 338, 370, 371, 378, 382, 421, 428, 435, 441]}, "dispersion_cm-1": {"(ζ, 0, 0)": {"ζ = 0": [0, 0, 0, 79, 90, 99, 99, 100, 133, 142, 147, 160, 160, 165, 168, 174, 178, 178, 202, 222, 244, 281, 288, 295, 299, 301, 311, 312, 315, 320, 327, 327, 336, 351, 365, 374, 397, 409, 411, 415, 423, 447], "ζ = 1/2*": [64, 71, 97, 100, 101, 106, 125, 130, 136, 137, 146, 149, 153, 155, 170, 175, 181, 183, 212, 217, 233, 236, 286, 290, 292, 293, 310, 312, 313, 318, 329, 331, 334, 338, 369, 371, 374, 386, 423, 425, 435, 441], "ζ = 1": [62, 62, 95, 95, 112, 112, 115, 115, 130, 130, 146, 146, 152, 152, 165, 165, 182, 182, 211, 211, 256, 256, 267, 267, 300, 300, 307, 307, 314, 314, 317, 317, 340, 340, 372, 372, 392, 392, 417, 417, 428, 428]}, "(0, ζ, 0)": {"ζ = 0": [0, 0, 0, 79, 90, 99, 99, 100, 133, 142, 147, 160, 160, 165, 168, 174, 178, 178, 202, 222, 244, 281, 288, 295, 299, 301, 311, 312, 315, 320, 327, 327, 336, 351, 365, 374, 397, 409, 411, 415, 423, 447], "ζ = 1/2*": [35, 51, 79, 80, 101, 111, 111, 122, 130, 136, 136, 144, 151, 153, 170, 173, 178, 178, 199, 221, 245, 275, 280, 282, 299, 301, 307, 309, 315, 315, 323, 324, 335, 348, 369, 374, 392, 402, 414, 416, 422, 441], "ζ = 1": [60, 60, 96, 96, 105, 105, 123, 123, 126, 126, 148, 148, 150, 150, 168, 168, 179, 179, 208, 208, 259, 259, 266, 266, 301, 301, 303, 303, 316, 316, 318, 318, 340, 340, 373, 373, 391, 391, 416, 416, 431, 431]}, "(0, 0, ζ)": {"ζ = 0": [0, 0, 0, 79, 90, 99, 99, 100, 133, 142, 147, 160, 160, 165, 168, 174, 178, 178, 202, 222, 244, 281, 288, 295, 299, 301, 311, 312, 315, 320, 327, 327, 336, 351, 365, 374, 397, 409, 411, 415, 423, 447], "ζ = 1/2*": [29, 34, 53, 78, 81, 91, 97, 112, 125, 144, 154, 155, 164, 170, 172, 173, 175, 177, 182, 211, 258, 285, 285, 294, 300, 303, 308, 310, 316, 323, 326, 327, 338, 349, 366, 372, 398, 407, 409, 413, 428, 444], "ζ = 1": [55, 55, 67, 67, 75, 75, 119, 119, 132, 132, 148, 148, 161, 161, 174, 174, 177, 177, 191, 191, 275, 275, 291, 291, 303, 303, 306, 306, 322, 322, 325, 325, 343, 343, 369, 369, 402, 402, 411, 411, 437, 437]}}, "density_of_states": {"bin_width_cm-1": 25, "percent_of_modes": [0, 1, 5, 5, 8, 10, 10, 6, 3, 2, 3, 8, 12, 8, 5, 5, 4, 5]}, "mean_frequency_cm-1": 243, "mean_frequency_by_element_cm-1": {"Sr": 108, "Ni": 192, "P": 302}, "debye_temperature_of_the_mean_frequency_K": 466, "widest_gap_cm-1": 14, "branch_groups": [{"branches": 34, "range_cm-1": [0, 351], "kinetic_energy_percent": {"P": 48, "Ni": 34, "Sr": 18}}, {"branches": 8, "range_cm-1": [365, 447], "kinetic_energy_percent": {"P": 95}}], "zero_point_energy_meV_per_atom": 45.2, "vibrational_free_energy_meV_per_atom": {"50 K": 45, "100 K": 43, "200 K": 30, "298 K": 7, "600 K": -102, "1000 K": -305}, "vibrational_entropy_J_per_K_mol_atoms": {"50 K": 1.9, "100 K": 7.1, "200 K": 17.7, "298 K": 25.9, "600 K": 42.2, "1000 K": 54.6}, "isochoric_heat_capacity_J_per_K_mol_atoms": {"50 K": 4.3, "100 K": 11.2, "200 K": 19.0, "298 K": 21.9, "600 K": 24.1, "1000 K": 24.6}, "isochoric_specific_heat_at_298_K_J_per_g_K": 0.466, "mean_on_site_force_constant_N_per_m": {"Sr": 71, "Ni": 149, "P": 184}, "rms_displacement_along_one_axis_at_298_K_Å": {"Sr": 0.103, "Ni": 0.079, "P": 0.075}, "rms_displacement_along_one_axis_at_0_K_Å": {"Sr": 0.045, "Ni": 0.042, "P": 0.047}, "rms_displacement_by_axis_at_298_K_Å": {"Sr": {"a": 0.091, "b": 0.077, "c": 0.133}, "Ni": {"a": 0.078, "b": 0.086, "c": 0.071}, "P": {"a": 0.074, "b": 0.079, "c": 0.073}}}, "structure": {"origin_choice": 2, "cell": {"a": 5.188, "b": 9.526, "c": 18.895}, "sites": [["Sr", "8a", 0.125, 0.125, 0.125], ["Ni", "16g", 0.125, 0.125, 0.505], ["P", "32h", 0.0646, 0.3176, 0.5681]], "relaxed_in": "r²SCAN", "starting_structure": "a calculated one from the Materials Project"}, "ground_state": {"method": "r²SCAN", "program": "dft", "energy_above_hull_meV_per_atom": 0, "magnetic_order": "none"}, "notes_on_the_results": {"notes": ["The zone's boundary is listed only where a wave doubles the cell. The softest mode there has 37% of its kinetic energy on Sr, 32% on Ni and 31% on P, and moves the atoms mostly along b. Sr moves furthest."]}, "run_times": {"this_property": ["r²SCAN single point (14 atoms, 160 k-points): 18 s on 4 vCPUs (AMD EPYC).", "r²SCAN single point, 51 runs: from 13 s (14 atoms, 160 k-points) to 2.0 min (28 atoms, 80 k-points) on 16 vCPUs, summing to 31 min.", "phonopy, phonon spectrum and thermal properties from given force constants (14 atoms): 2 s on 4 vCPUs (AMD EPYC).", "phonopy, phonon density of states from given force constants (14 atoms): 2 s on 4 vCPUs (AMD EPYC).", "phonopy, phonon dispersion from given force constants (14 atoms): 2 s on 4 vCPUs (AMD EPYC).", "Together these used 8.3 vCPU-hours."]}}